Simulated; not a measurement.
{"formula": "AgInTe2", "space_group": "I-42d", "property": "the band gap in LAK, TASK, mTASK or HLE17, semilocal stand-ins for a hybrid", "method": {"name": "a meta-GGA made for gaps, starting from the crystal as relaxed in r²SCAN+rVV10", "program": "VASP 6.6.1", "settings": {"functional": "LAK"}, "run_in": "LAK", "in_general": "Each meta-GGA is self-consistent on the ground state's structure and magnetic order, without spin–orbit coupling. In our tests against measured gaps, mean errors for s–p semiconductors and wide-gap insulators were: TASK +0.1 and −0.5 eV, mTASK +0.4 and +0.5, LAK −0.2 and −2.4, HLE17 −0.3 and −1.7, and r²SCAN −0.6 and −2.5. All were low for oxides with empty d shells, and TASK averaged −0.7 in oxides and fluorides. VASP gives the levels, and our own scripts find the band edges. Any check in GPAW calls Libxc through a wrapper of our own for LAK and HLE17, and makes some of its PAW files afresh."}, "structure": {"cell": {"a": 6.481, "c": 12.74}, "sites": [["Ag", "4a", 0, 0, 0], ["In", "4b", 0, 0, 0.5], ["Te", "8d", 0.2459, 0.25, 0.125]], "relaxed_in": "r²SCAN+rVV10", "starting_structure": "a measured one from the Crystallography Open Database"}, "values": {"band_gap_in_LAK_in_eV": 0.82, "excess_of_the_least_direct_gap_over_the_band_gap_in_LAK_in_eV": 0}, "notes_on_the_results": {"notes": ["Band gap in LAK, by VASP, on the structure that r²SCAN+rVV10 gave: 0.82 eV, direct, at Γ.", "Band gap in r²SCAN+rVV10 itself, by our DFT code in the ground state: 0.56 eV, direct, at Γ."]}, "run_times": {"this_calculation": ["VASP, LAK ground state and band-edge search (8 atoms, 75 k-points): 4.8 min on 16 vCPUs (AMD EPYC)."]}}